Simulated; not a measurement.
{"series": "Hf0.5Zr0.5O2 with 2n Sc on cation sites and n anion vacancies, in a cell of 32 formula units, as a (001) film at 0% strain", "what_changes": "the number n", "about": "These values are gathered from the members' own records, and the series may have further members that aren't given here. A pair of members is compared in the methods that have both. The methods disagree on it if two put it in opposite orders, each by more than any stated margin, and it's otherwise too close to tell if one is within that margin. Signs are counted likewise. A percentage is null where the mean size is within the margin. Agreement between methods doesn't show that they're right.", "quantities": [{"quantity": "the monoclinic (P2₁/c) phase's energy over that of the polar phase in the film's named orientation, in meV per formula unit", "methods_and_checks": ["DFT, from structures that the learned potential PET-MAD proposed. Each semilocal functional has its own relaxations, and any other method is a single point on those of r²SCAN+rVV10. A film is a bulk cell, strained from its own composition's stress-free polar phase. This phase takes its lowest orientation on that plane in r²SCAN+rVV10, while the polar one that it's set against isn't turned. The other methods mostly keep that orientation, which needn't be their lowest. The nearest checks against measurements follow, for r²SCAN+rVV10. The tetragonal phase's energy over the monoclinic's at 0 K, against the heats of that change in hot HfO2 and ZrO2: 28% too high on 2 values (mark 30%); the change is 98% off. This missed our marks. Whether the dopants with which one lab found a high remanent polarisation (Y, La, Sr, Ba, Nd, Sm and Er) favour polar over monoclinic HfO2, at 6.25%, more than those with a low one (Al, Ga, In, Mg, Co and Ni): 42 of 42 pairs go the right way. This met our marks. The order within either group wasn't tested. Which way HfO2's phases move with more Y, Sr, Ba, Mg or Ce, against experiment: 5 of 6 go the right way. This met our marks. The wrong one is Mg's."], "members": [{"member": "n = 0 (Hf16Zr16O64)", "r²SCAN+rVV10": -34.3, "r²SCAN": -48.2, "PBEsol": -50.7, "LDA": -39.8, "HSE06": -55.8}, {"member": "n = 1 (Hf15Zr15Sc2O63)", "r²SCAN+rVV10": -32.9, "r²SCAN": -46.5, "PBEsol": -48.5, "LDA": -37.7, "HSE06": -54.6}, {"member": "n = 2 (Hf14Zr14Sc4O62)", "r²SCAN": -39.8, "PBEsol": -40.8, "LDA": -26.9, "HSE06": -47.8}]}, {"quantity": "the tetragonal (P4₂/nmc) phase's energy over that of the polar phase in the film's named orientation, in meV per formula unit", "methods_and_checks": ["DFT, from structures that the learned potential PET-MAD proposed. Each semilocal functional has its own relaxations, and any other method is a single point on those of r²SCAN+rVV10. A film is a bulk cell, strained from its own composition's stress-free polar phase. This phase takes its lowest orientation on that plane in r²SCAN+rVV10, while the polar one that it's set against isn't turned. The other methods mostly keep that orientation, which needn't be their lowest. The nearest checks against measurements follow, for r²SCAN+rVV10. The tetragonal phase's energy over the monoclinic's at 0 K, against the heats of that change in hot HfO2 and ZrO2: 28% too high on 2 values (mark 30%); the change is 98% off. This missed our marks. Whether the dopants with which one lab found a high remanent polarisation (Y, La, Sr, Ba, Nd, Sm and Er) favour polar over monoclinic HfO2, at 6.25%, more than those with a low one (Al, Ga, In, Mg, Co and Ni): 42 of 42 pairs go the right way. This met our marks. The order within either group wasn't tested. Which way HfO2's phases move with more Y, Sr, Ba, Mg or Ce, against experiment: 5 of 6 go the right way. This met our marks. The wrong one is Mg's."], "members": [{"member": "n = 0 (Hf16Zr16O64)", "r²SCAN+rVV10": 58.8, "r²SCAN": 60.0, "PBEsol": 56.3, "LDA": 49.5, "HSE06": 58.5}, {"member": "n = 1 (Hf15Zr15Sc2O63)", "r²SCAN+rVV10": 40.4, "r²SCAN": 43.3, "PBEsol": 39.7, "LDA": 30.3, "HSE06": 42.6}, {"member": "n = 2 (Hf14Zr14Sc4O62)", "note": "Its own record lists a doubt. Of the Hf and Zr that could have eight bonds in the tetragonal cell, fewer keep them in r²SCAN (52%) and PBEsol (67%) than in r²SCAN+rVV10 (100%). So that cell has distorted there, and part of the difference between the functionals is one of structure.", "PBEsol": 11.2, "LDA": -1.4, "HSE06": 15.7}]}, {"quantity": "the best-oriented polar phase's energy over that of the polar phase in the film's named orientation, in meV per formula unit", "methods_and_checks": ["DFT, from structures that the learned potential PET-MAD proposed. Each semilocal functional has its own relaxations, and any other method is a single point on those of r²SCAN+rVV10. A film is a bulk cell, strained from its own composition's stress-free polar phase. This phase takes its lowest orientation on that plane in r²SCAN+rVV10, while the polar one that it's set against isn't turned. The other methods mostly keep that orientation, which needn't be their lowest. The nearest checks against measurements follow, for r²SCAN+rVV10. The tetragonal phase's energy over the monoclinic's at 0 K, against the heats of that change in hot HfO2 and ZrO2: 28% too high on 2 values (mark 30%); the change is 98% off. This missed our marks. Whether the dopants with which one lab found a high remanent polarisation (Y, La, Sr, Ba, Nd, Sm and Er) favour polar over monoclinic HfO2, at 6.25%, more than those with a low one (Al, Ga, In, Mg, Co and Ni): 42 of 42 pairs go the right way. This met our marks. The order within either group wasn't tested. Which way HfO2's phases move with more Y, Sr, Ba, Mg or Ce, against experiment: 5 of 6 go the right way. This met our marks. The wrong one is Mg's."], "members": [{"member": "n = 0 (Hf16Zr16O64)", "r²SCAN+rVV10": 0.0, "r²SCAN": 0.0, "PBEsol": 0.0, "LDA": 0.0, "HSE06": 0.0}, {"member": "n = 1 (Hf15Zr15Sc2O63)", "r²SCAN+rVV10": 0.0, "r²SCAN": 0.0, "PBEsol": 0.0, "LDA": 0.0, "HSE06": 0.0}, {"member": "n = 2 (Hf14Zr14Sc4O62)", "r²SCAN+rVV10": 0.0, "r²SCAN": 0.0, "PBEsol": 0.0, "LDA": 0.0, "HSE06": 0.0}], "agreement": {"margin": 2.0, "all methods": {"on_each_member's_sign": {"agree": 0, "disagree": 0, "too_close_to_tell": 3}, "on_each_pair's_order": {"agree": 0, "disagree": 0, "too_close_to_tell": 3}}, "r²SCAN against r²SCAN+rVV10": {"on_each_member's_sign": {"agree": 0, "disagree": 0, "too_close_to_tell": 3}, "on_each_pair's_order": {"agree": 0, "disagree": 0, "too_close_to_tell": 3}, "mean_difference": 0.0, "mean_absolute_difference_as_percent_of_the_mean_size": null, "mean_absolute_difference_in_changes_between_members_as_percent_of_their_mean_size": null}, "PBEsol against r²SCAN+rVV10": {"on_each_member's_sign": {"agree": 0, "disagree": 0, "too_close_to_tell": 3}, "on_each_pair's_order": {"agree": 0, "disagree": 0, "too_close_to_tell": 3}, "mean_difference": 0.0, "mean_absolute_difference_as_percent_of_the_mean_size": null, "mean_absolute_difference_in_changes_between_members_as_percent_of_their_mean_size": null}, "LDA against r²SCAN+rVV10": {"on_each_member's_sign": {"agree": 0, "disagree": 0, "too_close_to_tell": 3}, "on_each_pair's_order": {"agree": 0, "disagree": 0, "too_close_to_tell": 3}, "mean_difference": 0.0, "mean_absolute_difference_as_percent_of_the_mean_size": null, "mean_absolute_difference_in_changes_between_members_as_percent_of_their_mean_size": null}, "HSE06 against r²SCAN+rVV10": {"on_each_member's_sign": {"agree": 0, "disagree": 0, "too_close_to_tell": 3}, "on_each_pair's_order": {"agree": 0, "disagree": 0, "too_close_to_tell": 3}, "mean_difference": 0.0, "mean_absolute_difference_as_percent_of_the_mean_size": null, "mean_absolute_difference_in_changes_between_members_as_percent_of_their_mean_size": null}}}, {"quantity": "the polar phase's gap, in eV", "methods_and_checks": ["DFT, from structures that the learned potential PET-MAD proposed. Each semilocal functional has its own relaxations, and any other method is a single point on those of r²SCAN+rVV10. A film is a bulk cell, strained from its own composition's stress-free polar phase. The gap counts a defect's level. The nearest checks against measurements follow. The HSE06 gap, against a film of Hf0.5Zr0.5O2: 6% too high on 1 value (mark 10%). This met our marks."], "members": [{"member": "n = 0 (Hf16Zr16O64)", "r²SCAN+rVV10": 4.58, "r²SCAN": 4.58, "PBEsol": 4.03, "LDA": 4.06, "HSE06": 5.72}, {"member": "n = 1 (Hf15Zr15Sc2O63)", "r²SCAN+rVV10": 3.88, "r²SCAN": 3.95, "PBEsol": 3.49, "LDA": 3.45, "HSE06": 5.03}, {"member": "n = 2 (Hf14Zr14Sc4O62)", "r²SCAN+rVV10": 4.09, "r²SCAN": 4.11, "PBEsol": 3.64, "LDA": 3.68, "HSE06": 5.23}], "agreement": {"margin": 0.03, "all methods": {"on_each_member's_sign": {"agree": 3, "disagree": 0}, "on_each_pair's_order": {"agree": 3, "disagree": 0}}, "r²SCAN against r²SCAN+rVV10": {"on_each_member's_sign": {"agree": 3, "disagree": 0}, "on_each_pair's_order": {"agree": 3, "disagree": 0}, "mean_difference": 0.03, "mean_absolute_difference_as_percent_of_the_mean_size": 0.7, "mean_absolute_difference_in_changes_between_members_as_percent_of_their_mean_size": 10.0}, "PBEsol against r²SCAN+rVV10": {"on_each_member's_sign": {"agree": 3, "disagree": 0}, "on_each_pair's_order": {"agree": 3, "disagree": 0}, "mean_difference": -0.463, "mean_absolute_difference_as_percent_of_the_mean_size": 11.1, "mean_absolute_difference_in_changes_between_members_as_percent_of_their_mean_size": 22.9}, "LDA against r²SCAN+rVV10": {"on_each_member's_sign": {"agree": 3, "disagree": 0}, "on_each_pair's_order": {"agree": 3, "disagree": 0}, "mean_difference": -0.453, "mean_absolute_difference_as_percent_of_the_mean_size": 10.8, "mean_absolute_difference_in_changes_between_members_as_percent_of_their_mean_size": 15.7}, "HSE06 against r²SCAN+rVV10": {"on_each_member's_sign": {"agree": 3, "disagree": 0}, "on_each_pair's_order": {"agree": 3, "disagree": 0}, "mean_difference": 1.14, "mean_absolute_difference_as_percent_of_the_mean_size": 27.3, "mean_absolute_difference_in_changes_between_members_as_percent_of_their_mean_size": 1.4}}}, {"quantity": "the barrier to uniform reversal by the tetragonal structure, in meV per formula unit", "methods_and_checks": ["DFT, from structures that the learned potential PET-MAD proposed. Each semilocal functional has its own relaxations, and any other method is a single point on those of r²SCAN+rVV10. A film is a bulk cell, strained from its own composition's stress-free polar phase. A barrier is its top over the starting state, so it leaves out the larger climb from any lower structure on the way. Barriers have no measured values. The nearest checks against measurements follow, for r²SCAN+rVV10. The steepest slope of a uniform reversal's energy against its polarisation, on the route where it's least, against the coercive fields along c of (111) HfO2 films with Ce, Y or Zr: 7.7 times as large on 5 values (mark 50%). This missed our marks. Films switch by nuclei and moving walls."], "members": [{"member": "n = 0 (Hf16Zr16O64)", "r²SCAN+rVV10": 64.5, "r²SCAN": 63.1, "PBEsol": 61.8, "LDA": 60.5, "HSE06": 61.9}, {"member": "n = 1 (Hf15Zr15Sc2O63)", "r²SCAN+rVV10": 48.9, "r²SCAN": 50.5, "PBEsol": 47.3, "LDA": 44.4, "HSE06": 47.3}, {"member": "n = 2 (Hf14Zr14Sc4O62)", "r²SCAN+rVV10": 26.4, "r²SCAN": 28.3, "PBEsol": 25.1, "LDA": 20.4, "HSE06": 26.3}], "agreement": {"margin": 2.0, "all methods": {"on_each_member's_sign": {"agree": 3, "disagree": 0}, "on_each_pair's_order": {"agree": 3, "disagree": 0}}, "r²SCAN against r²SCAN+rVV10": {"on_each_member's_sign": {"agree": 3, "disagree": 0}, "on_each_pair's_order": {"agree": 3, "disagree": 0}, "mean_difference": 0.7, "mean_absolute_difference_as_percent_of_the_mean_size": 3.5, "mean_absolute_difference_in_changes_between_members_as_percent_of_their_mean_size": 8.7}, "PBEsol against r²SCAN+rVV10": {"on_each_member's_sign": {"agree": 3, "disagree": 0}, "on_each_pair's_order": {"agree": 3, "disagree": 0}, "mean_difference": -1.87, "mean_absolute_difference_as_percent_of_the_mean_size": 4.0, "mean_absolute_difference_in_changes_between_members_as_percent_of_their_mean_size": 3.7}, "LDA against r²SCAN+rVV10": {"on_each_member's_sign": {"agree": 3, "disagree": 0}, "on_each_pair's_order": {"agree": 3, "disagree": 0}, "mean_difference": -4.83, "mean_absolute_difference_as_percent_of_the_mean_size": 10.4, "mean_absolute_difference_in_changes_between_members_as_percent_of_their_mean_size": 5.2}, "HSE06 against r²SCAN+rVV10": {"on_each_member's_sign": {"agree": 3, "disagree": 0}, "on_each_pair's_order": {"agree": 3, "disagree": 0}, "mean_difference": -1.43, "mean_absolute_difference_as_percent_of_the_mean_size": 3.1, "mean_absolute_difference_in_changes_between_members_as_percent_of_their_mean_size": 6.6}}}, {"quantity": "the barrier to uniform reversal across the cation planes, in meV per formula unit", "methods_and_checks": ["DFT, from structures that the learned potential PET-MAD proposed. Each semilocal functional has its own relaxations, and any other method is a single point on those of r²SCAN+rVV10. A film is a bulk cell, strained from its own composition's stress-free polar phase. A barrier is its top over the starting state, so it leaves out the larger climb from any lower structure on the way. Barriers have no measured values. The nearest checks against measurements follow, for r²SCAN+rVV10. The steepest slope of a uniform reversal's energy against its polarisation, on the route where it's least, against the coercive fields along c of (111) HfO2 films with Ce, Y or Zr: 7.7 times as large on 5 values (mark 50%). This missed our marks. Films switch by nuclei and moving walls."], "members": [{"member": "n = 0 (Hf16Zr16O64)", "r²SCAN+rVV10": 150.5, "r²SCAN": 164.5, "PBEsol": 154.6, "LDA": 150.6, "HSE06": 183.8}, {"member": "n = 1 (Hf15Zr15Sc2O63)", "r²SCAN+rVV10": 151.7, "r²SCAN": 162.4, "PBEsol": 152.5, "LDA": 150.2, "HSE06": 179.6}, {"member": "n = 2 (Hf14Zr14Sc4O62)", "note": "Its own record lists a doubt. In r²SCAN the band across the cation planes settled on another way than in r²SCAN+rVV10, so its top (161.0 meV per formula unit) isn't counted as this route's barrier.", "r²SCAN+rVV10": 181.6, "PBEsol": 178.4, "LDA": 186.0, "HSE06": 204.9}], "agreement": {"margin": 2.0, "all methods": {"on_each_member's_sign": {"agree": 3, "disagree": 0}, "on_each_pair's_order": {"agree": 2, "disagree": 0, "too_close_to_tell": 1}}, "PBEsol against r²SCAN+rVV10": {"on_each_member's_sign": {"agree": 3, "disagree": 0}, "on_each_pair's_order": {"agree": 2, "disagree": 0, "too_close_to_tell": 1}, "mean_difference": 0.567, "mean_absolute_difference_as_percent_of_the_mean_size": 1.7, "mean_absolute_difference_in_changes_between_members_as_percent_of_their_mean_size": 23.5}, "LDA against r²SCAN+rVV10": {"on_each_member's_sign": {"agree": 3, "disagree": 0}, "on_each_pair's_order": {"agree": 2, "disagree": 0, "too_close_to_tell": 1}, "mean_difference": 1.0, "mean_absolute_difference_as_percent_of_the_mean_size": 1.2, "mean_absolute_difference_in_changes_between_members_as_percent_of_their_mean_size": 19.0}, "HSE06 against r²SCAN+rVV10": {"on_each_member's_sign": {"agree": 3, "disagree": 0}, "on_each_pair's_order": {"agree": 2, "disagree": 0, "too_close_to_tell": 1}, "mean_difference": 28.2, "mean_absolute_difference_as_percent_of_the_mean_size": 17.5, "mean_absolute_difference_in_changes_between_members_as_percent_of_their_mean_size": 32.2}, "r²SCAN against r²SCAN+rVV10": {"on_each_member's_sign": {"agree": 2, "disagree": 0}, "on_each_pair's_order": {"agree": 0, "disagree": 0, "too_close_to_tell": 1}, "mean_absolute_difference_as_percent_of_the_mean_size": 8.2, "mean_absolute_difference_in_changes_between_members_as_percent_of_their_mean_size": null}}}, {"quantity": "the barrier on the lowest free path found, in meV per formula unit", "methods_and_checks": ["DFT, from structures that the learned potential PET-MAD proposed. Each semilocal functional has its own relaxations, and any other method is a single point on those of r²SCAN+rVV10. A film is a bulk cell, strained from its own composition's stress-free polar phase. A barrier is its top over the starting state, so it leaves out the larger climb from any lower structure on the way. On a free path the rows of atoms needn't reverse in step, so its barrier depends on the cell's size. The main method is r²SCAN+rVV10. The other methods have only the saddle that is highest in the main one. Barriers have no measured values. The nearest checks against measurements follow, for r²SCAN+rVV10. The steepest slope of a uniform reversal's energy against its polarisation, on the route where it's least, against the coercive fields along c of (111) HfO2 films with Ce, Y or Zr: 7.7 times as large on 5 values (mark 50%). This missed our marks. Films switch by nuclei and moving walls."], "members": [{"member": "n = 0 (Hf16Zr16O64)", "r²SCAN+rVV10": 35.5, "r²SCAN": 36.3, "PBEsol": 32.4, "LDA": 34.7, "HSE06": 38.9}, {"member": "n = 1 (Hf15Zr15Sc2O63)", "note": "Its own record lists a doubt. In PET-MAD the free path passes through a structure 46 meV per formula unit below both polar states. The barrier that is given counts from the start, and the climb out of that structure is larger.", "r²SCAN+rVV10": 32.9, "r²SCAN": 32.5, "PBEsol": 29.9, "LDA": 32.6, "HSE06": 34.3}, {"member": "n = 2 (Hf14Zr14Sc4O62)", "r²SCAN+rVV10": 23.0, "r²SCAN": 24.8, "PBEsol": 21.6, "LDA": 16.8, "HSE06": 23.2}], "agreement": {"margin": 2.0, "all methods": {"on_each_member's_sign": {"agree": 3, "disagree": 0}, "on_each_pair's_order": {"agree": 3, "disagree": 0}}, "r²SCAN against r²SCAN+rVV10": {"on_each_member's_sign": {"agree": 3, "disagree": 0}, "on_each_pair's_order": {"agree": 3, "disagree": 0}, "mean_difference": 0.733, "mean_absolute_difference_as_percent_of_the_mean_size": 3.3, "mean_absolute_difference_in_changes_between_members_as_percent_of_their_mean_size": 17.6}, "PBEsol against r²SCAN+rVV10": {"on_each_member's_sign": {"agree": 3, "disagree": 0}, "on_each_pair's_order": {"agree": 3, "disagree": 0}, "mean_difference": -2.5, "mean_absolute_difference_as_percent_of_the_mean_size": 8.2, "mean_absolute_difference_in_changes_between_members_as_percent_of_their_mean_size": 13.6}, "LDA against r²SCAN+rVV10": {"on_each_member's_sign": {"agree": 3, "disagree": 0}, "on_each_pair's_order": {"agree": 3, "disagree": 0}, "mean_difference": -2.43, "mean_absolute_difference_as_percent_of_the_mean_size": 8.0, "mean_absolute_difference_in_changes_between_members_as_percent_of_their_mean_size": 47.2}, "HSE06 against r²SCAN+rVV10": {"on_each_member's_sign": {"agree": 3, "disagree": 0}, "on_each_pair's_order": {"agree": 3, "disagree": 0}, "mean_difference": 1.67, "mean_absolute_difference_as_percent_of_the_mean_size": 5.5}}}, {"quantity": "the polarisation that reverses by the tetragonal structure, in μC/cm²", "methods_and_checks": ["DFT, from structures that the learned potential PET-MAD proposed. Each semilocal functional has its own relaxations, and any other method is a single point on those of r²SCAN+rVV10. A film is a bulk cell, strained from its own composition's stress-free polar phase. The nearest checks against measurements follow, for r²SCAN+rVV10. The polarisation by the tetragonal route, against spontaneous ones inferred from Y-doped HfO2 films: 12% off on 3 values (mark 20%). This met our marks. That polarisation, against √3 times the remanent one of (111) HfO2 films with Ce, Y or Zr: 2.1 times as large on 5 values (mark 20%); the changes are 46% off; 2 of 2 go the right way. This missed our marks. A remanent value counts only the part of a film that is polar and switches."], "members": [{"member": "n = 0 (Hf16Zr16O64)", "r²SCAN+rVV10": 53.8, "r²SCAN": 52.0, "PBEsol": 54.5, "LDA": 56.6}, {"member": "n = 1 (Hf15Zr15Sc2O63)", "r²SCAN+rVV10": 50.1, "r²SCAN": 48.4, "PBEsol": 50.7, "LDA": 52.6}, {"member": "n = 2 (Hf14Zr14Sc4O62)", "r²SCAN+rVV10": 42.1, "r²SCAN": 41.0, "PBEsol": 42.7, "LDA": 41.5}], "agreement": {"margin": 0.3, "all methods": {"on_each_member's_sign": {"agree": 3, "disagree": 0}, "on_each_pair's_order": {"agree": 3, "disagree": 0}}, "r²SCAN against r²SCAN+rVV10": {"on_each_member's_sign": {"agree": 3, "disagree": 0}, "on_each_pair's_order": {"agree": 3, "disagree": 0}, "mean_difference": -1.53, "mean_absolute_difference_as_percent_of_the_mean_size": 3.2, "mean_absolute_difference_in_changes_between_members_as_percent_of_their_mean_size": 6.0}, "PBEsol against r²SCAN+rVV10": {"on_each_member's_sign": {"agree": 3, "disagree": 0}, "on_each_pair's_order": {"agree": 3, "disagree": 0}, "mean_difference": 0.633, "mean_absolute_difference_as_percent_of_the_mean_size": 1.3, "mean_absolute_difference_in_changes_between_members_as_percent_of_their_mean_size": 0.9}, "LDA against r²SCAN+rVV10": {"on_each_member's_sign": {"agree": 3, "disagree": 0}, "on_each_pair's_order": {"agree": 3, "disagree": 0}, "mean_difference": 1.57, "mean_absolute_difference_as_percent_of_the_mean_size": 4.0, "mean_absolute_difference_in_changes_between_members_as_percent_of_their_mean_size": 29.1}}}, {"quantity": "the polarisation that reverses across the cation planes, in μC/cm²", "methods_and_checks": ["DFT, from structures that the learned potential PET-MAD proposed. Each semilocal functional has its own relaxations, and any other method is a single point on those of r²SCAN+rVV10. A film is a bulk cell, strained from its own composition's stress-free polar phase. The nearest checks against measurements follow, for r²SCAN+rVV10. The polarisation by the tetragonal route, against spontaneous ones inferred from Y-doped HfO2 films: 12% off on 3 values (mark 20%). This met our marks. That polarisation, against √3 times the remanent one of (111) HfO2 films with Ce, Y or Zr: 2.1 times as large on 5 values (mark 20%); the changes are 46% off; 2 of 2 go the right way. This missed our marks. A remanent value counts only the part of a film that is polar and switches."], "members": [{"member": "n = 0 (Hf16Zr16O64)", "r²SCAN+rVV10": 67.3, "r²SCAN": 68.5, "PBEsol": 66.9, "LDA": 66.8}, {"member": "n = 1 (Hf15Zr15Sc2O63)", "r²SCAN+rVV10": 66.9, "r²SCAN": 67.9, "PBEsol": 66.6, "LDA": 66.6}, {"member": "n = 2 (Hf14Zr14Sc4O62)", "r²SCAN+rVV10": 72.7, "r²SCAN": 73.2, "PBEsol": 72.5, "LDA": 75.9}], "agreement": {"margin": 0.3, "all methods": {"on_each_member's_sign": {"agree": 3, "disagree": 0}, "on_each_pair's_order": {"agree": 2, "disagree": 0, "too_close_to_tell": 1}}, "r²SCAN against r²SCAN+rVV10": {"on_each_member's_sign": {"agree": 3, "disagree": 0}, "on_each_pair's_order": {"agree": 3, "disagree": 0}, "mean_difference": 0.9, "mean_absolute_difference_as_percent_of_the_mean_size": 1.3, "mean_absolute_difference_in_changes_between_members_as_percent_of_their_mean_size": 12.1}, "PBEsol against r²SCAN+rVV10": {"on_each_member's_sign": {"agree": 3, "disagree": 0}, "on_each_pair's_order": {"agree": 2, "disagree": 0, "too_close_to_tell": 1}, "mean_difference": -0.3, "mean_absolute_difference_as_percent_of_the_mean_size": 0.4, "mean_absolute_difference_in_changes_between_members_as_percent_of_their_mean_size": 3.4}, "LDA against r²SCAN+rVV10": {"on_each_member's_sign": {"agree": 3, "disagree": 0}, "on_each_pair's_order": {"agree": 2, "disagree": 0, "too_close_to_tell": 1}, "mean_difference": 0.8, "mean_absolute_difference_as_percent_of_the_mean_size": 1.9, "mean_absolute_difference_in_changes_between_members_as_percent_of_their_mean_size": 63.8}}}]}